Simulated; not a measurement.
{"formula": "BaGa3", "space_group": "P6_3/mmc", "property": "Bader charges", "method": {"name": "r²SCAN, with Bader's analysis of the density", "program": "our DFT code", "known_error": "In our tests on over 100 crystals, our DFT code's and VASP's mean charges of an element differed by 0.01 e in the median, and by about 0.3 e at most, in perchlorates, where our DFT code's match a calculation with all the electrons."}, "notes": ["A Bader charge is not an oxidation state: in a salt it's usually smaller, and in an alloy it also counts how the atoms share the space.", "Our own script averages the atoms' charges, and gives any maximum of the density on a bond between two like atoms of a non-metal or metalloid to those atoms.", "Electrons between the atoms, as in an electride, count as an atom's unless the density has a maximum there."], "structure": {"cell": {"a": 7.332, "c": 4.481}, "sites": [["Ba", "2c", "1/3", "2/3", 0.25], ["Ga", "6h", 0.8737, 0.7474, 0.25]], "relaxed_in": "r²SCAN", "starting_structure": "a calculated one from the Alexandria database"}, "values": {"mean_charges_e": {"Ba": 1.22, "Ga": -0.41}, "mean_basin_volumes_Å3": {"Ba": 29.3, "Ga": 25.0}}, "ground_state": {"method": "r²SCAN", "program": "our DFT code", "energy_above_hull_meV_per_atom": 101, "magnetic_order": "none"}, "run_times": {"this_property": ["Our DFT code, r²SCAN single point with Bader charges (8 atoms, 539 k-points): 19 s on 4 vCPUs (AMD EPYC)."]}}